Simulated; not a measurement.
{"formula": "BaAu2GeSe4", "space_group": "I222", "property": "Mössbauer parameters", "of": {"nucleus": "197Au"}, "method": {"name": "r²SCAN+rVV10", "program": "dft", "known_error": "Those of linear gold(I) were 11 to 38% too small, and those of square-planar gold(III) up to 1.9 mm/s off, most of all where the measured one is near zero."}, "notes": ["Spin–orbit coupling is left out, which can move the gradients at and beside Au. In our tests it moved some heavy elements' by next to nothing, and Bi's in Bi₂Se₃ by over half."], "caution": "The crystal's structure or ground state is in some doubt; see the notes after the results.", "structure": {"cell": {"a": 6.685, "b": 7.936, "c": 8.295}, "sites": [["Ba", "2a", 0, 0, 0], ["Au", "4j", 0, 0.5, 0.1761], ["Ge", "2c", 0, 0, 0.5], ["Se", "8k", 0.2, 0.1769, 0.6668]], "relaxed_in": "r²SCAN+rVV10", "starting_structure": "a calculated one, made by putting other elements into a structure from the Materials Project or the Crystallography Open Database and relaxing it with the learned potential PET-OMat"}, "values": {"sites": {"Au": {"isomer_shift_mm_per_s": null, "quadrupole_splitting_mm_per_s": -4.17, "Vzz_1e21_V_per_m2": -39.3, "asymmetry": 0.08, "Vzz_axis": "towards a neighbouring Se"}}}, "ground_state": {"method": "r²SCAN+rVV10", "program": "dft", "energy_above_hull_meV_per_atom": 12, "magnetic_order": "none"}, "notes_on_the_results": {"notes": ["The parameters are for atoms at rest. Velocities are for the γ ray of 77.3 keV. The splitting has the sign of eQVzz, for the ground level's tabulated quadrupole moment Q of +547 mb (Stone, IAEA, INDC(NDS)-0833, 2021).", "At Au the isomer shift comes out as +1.54 mm/s.", "By Löwdin's projections in the DFT code, Au's d orbitals hold 9.72 electrons, and dxy + dx²−y² − (dxz + dyz)/2 − dz² is +0.18, with z along the axis of Vzz. These counts move charge from anions to cations, so they compare only between sites with like neighbours, and to about 0.03 electron. A positive imbalance makes Vzz more positive, but uneven p orbitals, which aren't counted, often outweigh it.", "The isomer shift is against a source in Pt, from the density at the nucleus by a straight line that is fitted to the measured shifts of 12 sites. It misses those by nearly a fifth of their range, so the shift isn't given as a value.", "The remaining notes are on the crystal's structure and ground state.", "At its size, the gap in r²SCAN+rVV10 is typically 20 to 40% too narrow, by our tests, and can be under half the real one."]}, "run_times": {"this_property": ["r²SCAN+rVV10 single point with electric field gradients (8 atoms, 192 k-points): 41 s on 4 vCPUs (Intel Xeon).", "r²SCAN+rVV10 single point (8 atoms, 192 k-points): 30 s on 4 vCPUs (AMD EPYC).", "Together these used 4.7 vCPU-minutes."]}}